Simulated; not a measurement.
{"formula": "K2CaCoF6", "space_group": "P2/m", "property": "effective masses", "method": {"name": "r²SCAN+U without spin–orbit coupling or phonons, as the bare bands' conductivity masses, averaged over each edge's carriers at 300 K", "program": "The DFT code and BoltzTraP2 26.3.1"}, "notes": ["A carrier's mass is the harmonic mean over directions.", "The distance to the next band is the least at one k-point, among the states within 0.1 eV of the edge.", "The moments are held in their order, which a real crystal may have lost at 300 K. Another order, even of nearly the same energy, can halve or double a heavy mass.", "Values are capped at 50 mₑ. A heavier mass is only rough, and the interpolation's noise can make it far too light.", "These masses can depend strongly on the U, and with the same U two codes differed by a quarter in one of our tests. Real carriers in such a crystal may hop as small polarons, which are left out.", "The remaining notes are on the crystal's structure and ground state.", "In our tests on five chlorides and bromides, the gap in r²SCAN with a U was up to 1.5 eV too narrow. We have tested no fluoride, whose gap may be several eV too narrow.", "r²SCAN+U can choose the wrong magnetic order, or give one to a crystal that really has none.", "With a U, an order of the d orbitals can distort a crystal far more than it really does."], "caution": "Some of these results are doubtful; see the notes after them.", "structure": {"cell": {"a": 4.29, "b": 5.966, "c": 5.959, "beta": 90.07}, "sites": [["K", "1a", 0, 0, 0], ["K", "1f", 0, 0.5, 0.5], ["Ca", "1e", 0.5, 0.5, 0], ["Co", "1g", 0.5, 0, 0.5], ["F", "1b", 0, 0.5, 0], ["F", "1c", 0, 0, 0.5], ["F", "4o", 0.4957, 0.2389, 0.738]], "relaxed_in": "r²SCAN+U (U = 2.3 eV on Co)", "starting_structure": "a calculated one, made by putting other elements into a structure from the Materials Project or the Crystallography Open Database and relaxing it with the learned potential PET-OMat"}, "values": {"electron_mass_mₑ": "over 50", "electron_masses_by_direction_mₑ": {"along c": "over 50", "along a": "over 50", "along b": "over 50"}, "electron_density_of_states_mass_mₑ": 28, "effective_density_of_conduction_states_at_300_K_per_cm3": 3.8e+21, "distance_to_the_next_conduction_band_of_its_spin_eV": 0.65, "hole_mass_mₑ": "over 50", "hole_masses_by_direction_mₑ": {"along a": 33, "along c": "over 50", "along b": "over 50"}, "hole_density_of_states_mass_mₑ": 24, "effective_density_of_valence_states_at_300_K_per_cm3": 2.9e+21, "distance_to_the_next_valence_band_of_its_spin_eV": 0.05}, "ground_state": {"method": "r²SCAN+U", "program": "dft", "energy_above_hull_meV_per_atom": 32, "magnetic_order": "antiferromagnetic"}, "notes_on_the_results": {"notes": ["Electrons: 78 mₑ along c, 2200 along a and 2400 along b, with a harmonic mean of 220. Their density-of-states mass, with all bands and valleys, is 28.5 mₑ. At the edge's own wavevector, the next band of its spin lies 0.65 eV higher. Among the states within 0.1 eV of the edge, that vertical distance is no smaller.", "Holes: 33.1 mₑ along a, 76 along c and 1600 along b, with a harmonic mean of 68. Their density-of-states mass, with all bands and valleys, is 23.9 mₑ. At the edge's own wavevector, the next band of its spin lies 0.08 eV lower. Among the states within 0.1 eV of the edge, that vertical distance falls to about 0.05 eV.", "The magnetic cell is twice as large as the crystal's primitive cell. That folds the bands, so the next band can be the same one, brought from another wavevector.", "The remaining notes are on the crystal's structure and ground state.", "The crystal's structure is within 0.1 Å of space group P4/mmm.", "The crystal's relaxation began in space group P4/mmm with 10 atoms in the primitive cell, and didn't keep that symmetry."], "on_the_method": {"known_error": "We have no test on magnets or on bands as narrow as its electrons' and holes', whose masses depend strongly on the functional and the U, and whose real carriers often hop as small polarons."}}, "run_times": {"this_property": ["r²SCAN+U single point with band energies, 5 runs (20 atoms, 150 k-points, spin-polarised): from 19 s (bands at 1 k-point) to 74 s (bands at 320 k-points) on 16 vCPUs (Intel Xeon), summing to 3.7 min.", "BoltzTraP2, band interpolation and Boltzmann transport (20 atoms, 6 bands, 60 irreducible k-points): 2 s on 4 vCPUs (AMD EPYC).", "Together these used 60 vCPU-minutes."]}}